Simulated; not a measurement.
{"formula": "YbSe", "space_group": "Fm-3m", "property": "the elastic constants, and the bulk, shear and Young's moduli", "method": {"name": "small strains, starting from the crystal as relaxed in revPBE", "program": "our DFT code", "run_in": "revPBE", "as_run": ["Our DFT code strained the relaxed crystal, in revPBE."], "in_general": "The cell is strained slightly along each independent direction, its atoms are relaxed, and the elastic constants are read from the stresses, in the ground state's own method and magnetic order. The moduli are Hill's means for a dense polycrystal at 0 K. They say how a perfect crystal gives at first, and nothing of when it yields or breaks. Our DFT code, VASP or ABINIT gives the forces and stresses, and our own scripts fit the constants to them. Outside our DFT code they also relax the atoms, and they correct VASP's stress for its cutoff."}, "notes": ["Our DFT code strained the relaxed crystal, in revPBE."], "values": {"bulk_modulus_in_GPa": 45, "shear_modulus_in_GPa": 36, "Young's_modulus_in_GPa": 84}, "structure": {"cell": {"a": 5.929}, "sites": [["Yb", "4a", 0, 0, 0], ["Se", "4b", 0.5, 0.5, 0.5]], "relaxed_in": "revPBE", "starting_structure": "a measured one from the Crystallography Open Database"}, "notes_on_the_results": {"notes": ["Elastic constants in GPa (atoms relaxed under strains of about 2%): C₁₁ = 114, C₁₂ = 9.8, C₄₄ = 27.5.", "A polycrystal, by Hill's mean: bulk modulus 44.6 GPa, shear modulus 35.7 GPa, Young's modulus 84.5 GPa, Poisson's ratio 0.18."]}, "run_times": {"this_calculation": ["Our DFT code, revPBE relaxation in a fixed cell for the elastic constants, 2 runs (2 atoms, 20×20×20 k-mesh, 1 step): 6 to 11 s each on 16 vCPUs (AMD EPYC)."]}}